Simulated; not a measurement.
{"property": "how strain changes a hop's barrier", "host": "monoclinic HfO2", "formula": "HfO2", "defect": "an interstitial Zr", "symbol": "Zr_i", "method": "Plane-wave PAW DFT, in a supercell of 144 sites with one k-point away from Γ, Gaussian smearing of 0.01 eV and no symmetry, at 0 K and without vibrations, dispersion or spin–orbit coupling. The starts are the lowest form and the highest saddle of the lowest path for long-range travel that a search with elastic bands had found in r²SCAN, without strain and with an older build. r²SCAN relaxed the atoms to 0.005 eV/Å without strain, and to 0.01 at each strain of the series. The saddle, to twice those forces, came from a minimum-mode search that tested its curvature and order once but not its ends, and was mostly followed by relaxations across that mode and our own Newton steps along it. HSE06 and PBEsol each moved the atoms again, without strain. Each method has its own lattice and elastic constants, and its cutoff's middle is 570 eV in r²SCAN, 510 eV in HSE06 and 510 eV in PBEsol. Each relaxed cell was searched for lower electronic states. A strained one starts from the unstrained structure and magnetic order, so another form may come lower under strain. Dipoles come from the stress less the perfect supercell's, averaged over the defect's own symmetry. Charged formation energies have Kumagai and Oba's correction, with r²SCAN's static permittivity and its slope in the strain. Their dipoles take the band edge's own slope, in place of the program's estimated offset. A barrier is a plain difference of energies.", "known_error": "This kind missed its check against measurements. The main methods missed five measured migration volumes, all small, by 93% of their mean size on average. Only one was in a host with a gap, germanium, where r²SCAN has the right sign but over twice the size. No saddle's anisotropy was checked. A migration volume can depend on the supercell's size, mostly in oxides and Ge. In r²SCAN a larger supercell changed 13 of 77 migration volumes by over 10% and 0.5 Å³, with a median of 19% among those. Ten of them were among the 32 in oxides, and two among the five in Ge.", "definitions": "Strain and stress are positive in tension. The conventional cell's a lies along x and its b in the plane of x and y, and tensors are listed as xx, yy, zz, yz, xz and xy. The elastic dipole is minus the formation energy's slope in the strain, with the atoms' chemical potentials fixed. The relaxation volume is that energy's slope in the pressure, where 1 Å³ is 6.24 meV/GPa. It's the crystal's change of volume at a fixed number of sites. An atom's listed neighbours are only its nearest, and may leave out bonds that are over about a tenth longer. A charged defect's values depend on where its electrons go, and have the Fermi level tied to the valence band's top unless they name the conduction band. Where a strain splits either edge, dipoles and slopes take its mean. The barrier is the saddle's energy over the lowest form's, which needn't lie beside it, and leaves out the defect's formation. The migration dipole is the saddle's less the mean over the lowest form's orientations, and a positive migration volume means that pressure raises the barrier. Under biaxial strain the crystal is a film on the named plane with a free face, and under uniaxial stress a bar along the named direction with free sides, both by linear elasticity.", "notes": ["In its lowest form the added Zr has taken a site of Hf, and the atom between the sites is the Hf that it ousted.", "Another saddle on the path lay within 0.15 eV of this one, and could become the highest under strain.", "Another form lay within 0.15 eV of the lowest, and could fall below it under strain.", "Another path's top lay within 0.15 eV of this saddle, and could come lower under strain.", "This charge needn't be the stable one at a given Fermi level.", "Without strain, one such path runs only along one line, or any equivalent one, and the search found none as low that spreads further."], "host_crystal": {"space_group": "P2_1/c", "a_b_c_Å": {"r²SCAN": [5.113, 5.182, 5.295], "HSE06": [5.127, 5.174, 5.302], "PBEsol": [5.096, 5.177, 5.271]}, "β_in_r²SCAN_degrees": 99.5, "volume_per_atom_Å3": {"r²SCAN": 11.53, "HSE06": 11.56, "PBEsol": 11.43}, "bulk_modulus_GPa": {"r²SCAN": 195, "HSE06": 209, "PBEsol": 185}, "elastic_constants_in_r²SCAN_GPa": {"C11": 346, "C12": 180, "C13": 97, "C15": 48, "C22": 431, "C23": 173, "C25": -9, "C33": 280, "C35": 8, "C44": 96, "C46": -11, "C55": 100, "C66": 142}, "band_gap_eV": {"r²SCAN": 4.59, "HSE06": 5.72, "PBEsol": 3.97}, "gap_under_pressure_meV_per_GPa": {"r²SCAN": 5.4, "HSE06": 0.4, "PBEsol": 9.3}}, "lowest_form": {"charge": 4, "net_spin_μB": 0, "structure_in_r²SCAN": {"point_group_within_0.1_Å": "1", "in_words": "One Zr has 6 O at 1.96 to 2.28 Å and 1 O at 2.44 Å, and lies 0.20 Å from a site of Hf, which in the perfect crystal has 7 neighbours at a mean 2.15 Å. One Hf lies between the sites, with 5 O at 1.97 to 2.13 Å, 1 O at 2.32 Å, 1 O at 2.48 Å and 1 Hf at 2.67 Å. The host's other largest moves are Hf by 0.51 Å, O by 0.44 Å and Hf by 0.36 Å.", "nearest_atoms_Å": ["Hf 0.33 -1.40 0.40", "Zr -0.33 1.39 -0.40", "O 0.90 2.75 -1.10", "O 1.51 0.08 -0.12", "O 1.00 -2.53 -1.08", "O -1.31 -0.34 1.01", "O -1.88 2.35 0.61", "O 0.48 -3.18 1.47", "O 0.49 1.88 1.49", "O -1.43 2.20 -2.03", "O 0.96 -0.81 2.35", "O -0.74 -0.47 -1.44", "O -1.72 -2.77 0.61", "Hf -1.00 -1.89 2.67", "Hf 2.94 -1.40 -0.96"]}, "Bader_charges_and_volumes_in_r²SCAN": "Zr +2.64 e and 10.0 Å³; Hf +2.51 e and 9.4 Å³; the perfect host's Hf +2.73 e and 9.8 Å³; the perfect host's O -1.36 e and 12.4 Å³", "elastic_dipole_eV": {"r²SCAN": [16.8, 34.2, 29.3, 0.2, -2.0, 3.2], "HSE06": [18.2, 33.6, 34.0, -0.1, -2.2, 2.9], "PBEsol": [13.9, 33.0, 24.1, 0.4, -1.6, 3.3]}, "relaxation_volume_Å3": {"r²SCAN": 20.4, "HSE06": 21.5, "PBEsol": 18.0}, "relaxation_volume_with_the_Fermi_level_at_the_conduction_band_Å3": {"r²SCAN": 23.9, "HSE06": 21.7, "PBEsol": 24.0}}, "saddle": {"charge": 4, "net_spin_μB": 0, "structure_in_r²SCAN": {"point_group_within_0.1_Å": "1", "in_words": "One Zr lies between the sites, with 5 O at 1.98 to 2.18 Å, 2 O at 2.35 to 2.45 Å and 1 Hf at 2.81 Å. One Hf lies between the sites, with 4 O at 1.91 to 2.12 Å and 2 O at 2.53 to 2.56 Å. A site of Hf, which in the perfect crystal has 7 neighbours at a mean 2.15 Å, is empty, with 1 O at 1.93 Å and 6 O at 2.08 to 2.40 Å from its middle. The host's other largest moves are O by 0.57 Å, O by 0.44 Å, Hf by 0.33 Å and O by 0.33 Å.", "nearest_atoms_Å": ["Hf -1.30 -0.15 0.32", "Zr 1.77 0.02 0.07", "O -2.19 -1.31 -0.92", "O -1.23 0.78 -2.03", "O -1.69 1.75 0.40", "O 1.31 1.31 -1.36", "O 3.16 -1.12 -0.76", "O 0.27 -1.31 0.93", "O 3.29 1.39 0.41", "O 0.63 1.19 1.34", "O -2.37 -1.44 1.61", "O 0.92 -1.43 -1.58", "O 2.52 -1.57 1.78", "Hf 1.78 -2.79 -0.01"]}, "Bader_charges_and_volumes_in_r²SCAN": "Zr +2.48 e and 9.4 Å³; Hf +2.64 e and 10.8 Å³", "elastic_dipole_eV": {"r²SCAN": [26.6, 32.3, 43.0, 7.2, 0.3, -1.0], "HSE06": [26.1, 31.6, 44.3, 6.9, 0.4, -0.8], "PBEsol": [23.8, 32.3, 37.3, 7.2, 0.7, -1.2]}, "relaxation_volume_Å3": {"r²SCAN": 29.1, "HSE06": 27.1, "PBEsol": 26.9}, "relaxation_volume_with_the_Fermi_level_at_the_conduction_band_Å3": {"r²SCAN": 32.5, "HSE06": 27.4, "PBEsol": 32.9}}, "hop": {"largest_moves_between_its_ends": "Hf by (-0.8, -0.2, 1.2) Å and Zr by (-0.8, -0.1, -0.9) Å", "barrier_eV": {"r²SCAN": 2.33, "HSE06": 2.21, "PBEsol": 2.25}, "migration_dipole_eV": {"r²SCAN": [9.7, -2.0, 13.6, 7.2, 2.4, -1.0], "HSE06": [7.7, -2.2, 10.2, 6.9, 2.7, -0.8], "PBEsol": [9.8, -0.8, 13.1, 7.2, 2.3, -1.2]}, "migration_volume_Å3": {"r²SCAN": 8.6, "HSE06": 5.5, "PBEsol": 8.8}, "slopes_of_the_barrier": {"meV_per_%_of_biaxial_strain": {"(0 0 1)": {"r²SCAN": 60, "HSE06": 47, "PBEsol": 38}}, "meV_per_%_of_strain_under_uniaxial_stress": {"[1 0 0]": {"r²SCAN": -81, "HSE06": -60, "PBEsol": -76}}}, "classical_rates_with_an_assumed_prefactor_of_1e13_per_s": {"at_400_°C": {"log10_of_hops_per_s": {"r²SCAN": -4.5, "HSE06": -3.5, "PBEsol": -3.9}, "factor_at_1_GPa_of_pressure": {"r²SCAN": 0.4, "HSE06": 0.55, "PBEsol": 0.39}, "range_of_the_methods_in_decades": 0.9}, "at_1000_°C": {"log10_of_hops_per_s": {"r²SCAN": 3.8, "HSE06": 4.3, "PBEsol": 4.1}, "factor_at_1_GPa_of_pressure": {"r²SCAN": 0.61, "HSE06": 0.73, "PBEsol": 0.6}, "range_of_the_methods_in_decades": 0.5}}}, "agreement_of_the_methods": "Each of the defect's volumes and slopes has 3 methods. Of the 7 that aren't close to zero, they agree on every sign, and their range is a median 17% of the largest size.", "series_in_r²SCAN": {"hydrostatic_pressure": {"volume_change_%": [-1.5, 0.0, 1.5], "pressure_GPa": [2.81, 0.0, -3.03], "lowest_form": {"mean_distance_from_Zr_to_its_5_nearest_O_Å": [2.089, 2.093, 2.099]}, "saddle": {"mean_distance_from_Zr_to_its_5_nearest_O_Å": [2.049, 2.055, 2.06]}, "barrier_eV": [2.52, 2.334, 2.204]}, "biaxial_strain_on_(0 0 1)": {"strain_%": [-2.0, -1.0, 0.0, 1.0, 2.0], "stress_GPa": [-8.93, -4.41, 0.0, 4.25, 8.31], "volume_change_per_unit_strain": 1.05, "lowest_form": {"mean_distance_from_Zr_to_its_5_nearest_O_Å": [2.082, 2.088, 2.093, 2.099, 2.105]}, "saddle": {"mean_distance_from_Zr_to_its_5_nearest_O_Å": [2.047, 2.051, 2.055, 2.059, 2.066]}, "barrier_eV": [2.211, 2.273, 2.334, 2.392, 2.431]}, "uniaxial_stress_along_[1 0 0]": {"strain_%": [-1.0, 0.0, 1.0], "stress_GPa": [-2.36, 0.0, 2.48], "volume_change_per_unit_strain": 0.52, "lowest_form": {"mean_distance_from_Zr_to_its_5_nearest_O_Å": [2.095, 2.093, 2.092]}, "saddle": {"mean_distance_from_Zr_to_its_5_nearest_O_Å": [2.048, 2.055, 2.062]}, "barrier_eV": [2.425, 2.334, 2.263]}}, "run_times": ["r²SCAN relaxation and search for lower states of the perfect supercell, in the DFT code (144 atoms): 178 s on 16 vCPUs (AMD EPYC).", "r²SCAN relaxation and search for lower states, in the DFT code (145 atoms): 205 s on 16 vCPUs (AMD EPYC).", "r²SCAN relaxations and searches for lower states under strain of the perfect supercell, in the DFT code, 3 runs (144 atoms): 237 to 475 s each on 16 vCPUs (AMD EPYC).", "r²SCAN relaxations and searches for lower states under strain, in the DFT code (145 atoms): 1,269 s on 16 vCPUs (AMD EPYC).", "r²SCAN saddle search and search for lower states, in the DFT code (145 atoms): 789 s on 16 vCPUs (AMD EPYC).", "r²SCAN saddle searches and searches for lower states under strain, in the DFT code (145 atoms): 2,627 s on 16 vCPUs (AMD EPYC).", "HSE06 relaxation and search for lower states of the perfect supercell, in the DFT code (144 atoms): 42 s on one H200.", "HSE06 relaxation and search for lower states, in the DFT code (145 atoms): 45 s on one H200.", "HSE06 saddle search and search for lower states, in the DFT code (145 atoms): 55 s on one H200.", "PBEsol relaxation and search for lower states of the perfect supercell, in the DFT code (144 atoms): 105 s on 8 vCPUs (AMD EPYC).", "PBEsol relaxation and search for lower states, in the DFT code (145 atoms): 196 s on 8 vCPUs (AMD EPYC).", "PBEsol saddle search and search for lower states, in the DFT code (145 atoms): 266 s on 8 vCPUs (AMD EPYC)."]}